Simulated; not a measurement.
{"material": "Pnma LaScO₃(100) on Im-3m Ta(110)", "what": "A dielectric film's permittivity, and the inverse capacitance of its ideal interface, calculated in r²SCAN+rVV10", "check_against_measurements": "The interface capacitance from this method failed its check against measurements, so it is only an ideal, abrupt interface's and shouldn't be taken for a real device's. On six measured capacitors it did worse than guessing, being about 60 m²/F too low for two of amorphous Al₂O₃, for which sapphire stood in, and from 7 too low to 9 too high for the others. The permittivities were far better than guessing, but also missed the bars that were set beforehand: the static one through a few crystals with soft modes, and the electronic one narrowly.", "cell": {"method": "Both lattices are from r²SCAN+rVV10 in VASP, and the electrode is strained to fit the film. This is the pair's smallest fit, whose faces needn't be those that would grow. The learned potential PET-MAD, with D3's dispersion, relaxed 32 placings and chose the endings and how the two lie. r²SCAN+rVV10 in our DFT code then relaxed the stack to 0.01 eV/Å, within any symmetry that it nearly had, and with the electrode's last 3 Å held where that potential left it. The DFT runs have no spin. It wasn't searched for unstable modes, and nothing tests whether the two would react.", "film": {"bulk_lattice_lengths_A": [5.786, 8.083, 5.672], "atoms": 90, "thickness_between_outer_atoms_A": 25.4, "plane_at_the_interface_before_relaxing": "2 O"}, "electrode": {"bulk_lattice_lengths_A": [3.294, 3.294, 3.294], "atoms": 30, "thickness_between_outer_atoms_A": 9.5, "plane_at_the_interface_before_relaxing": "6 Ta", "strain_in_the_plane": "+0.2% and −0.6%"}, "shortest_distance_across": "2.00 Å, from the electrode's Ta to the film's O"}, "definitions": "The permittivity is along the film's normal. For a film of thickness t, 1/C per area is t/(ε ε₀) plus this one interface's inverse capacitance, and a capacitor's other interface adds its own. t counts from where the film would begin if all its atoms had the density of its middle, and each Å by which that plane is moved into the film adds 11.29/ε m²/F. A negative value only means that the film acts thinner than t. The added oxide thickness is the same quantity in Å of SiO₂. The electrode's imperfect screening is included. A small part of that, the Fermi level's rise within its bands, was worked out from its levels outside the program. Here t counts from 1.11 Å above the electrode's highest atom. Our DFT code's own output counts t from the input's dielectric_boundary, midway between the two sides, and lacks that small part, so it prints another value.", "with_relaxed_ions": {"method": "r²SCAN+rVV10, on 5×3 k-points with 0.15 eV of Gaussian smearing. A charged sheet over the film draws in 3×10¹² electrons per cm², and the values come from a straight line through the potential's change in the film. The ions relax in its field, at 0 K, with the film free along its normal and in shear but clamped in its plane. Constant forces cancel those that the first relaxation left.", "program": "Our DFT code (PAW, 500 eV)", "known_error": "The permittivity was a median of 4% from measurements at room temperature, on 39 crystals, but four of the five measured above 30 came out 18 to 110% too high. The inverse capacitance failed its check, and in trials on about 40 stacks a thicker film, a tighter relaxation or an electrode's finer k-mesh moved it by up to 0.8 m²/F, but for one that then fell into another structure.", "warnings": ["Some of these results are doubtful; see the notes after them."], "errors_from_the_lines_bend_and_any_leak_alone": {"permittivity": 1.0, "inverse_capacitance_m2_per_F": 0.2}, "static_permittivity": 28.0, "inverse_interface_capacitance_m2_per_F": -0.5, "added_oxide_thickness_A": -0.2, "notes_on_the_results": {"warnings": ["The gate stack's results may be inaccurate because the permittivity varies by 4.2% near the middle of the film. Use a thicker film of one material."]}}, "with_frozen_ions": {"method": "r²SCAN+rVV10, on 5×3 k-points with 0.15 eV of Gaussian smearing. A charged sheet over the film draws in 3×10¹² electrons per cm², and the values come from a straight line through the potential's change in the film. The ions are frozen.", "program": "Our DFT code (PAW, 500 eV)", "known_error": "The permittivity was 5% too high on average, against 36 measured crystals. This inverse capacitance wasn't compared with measurements. A k-mesh twice as fine moved it by up to 0.3 m²/F on ten electrodes. VASP repeated it within 0.5 on five of the six stacks that had a value in both codes.", "warnings": ["Some of these results are doubtful; see the notes after them."], "errors_from_the_lines_bend_and_any_leak_alone": {"permittivity": 0.01, "inverse_capacitance_m2_per_F": 0.08}, "electronic_permittivity": 4.65, "inverse_interface_capacitance_m2_per_F": -2.1, "added_oxide_thickness_A": -0.7, "notes_on_the_results": {"warnings": ["The gate stack's results may be far off because 1.9% of the carriers leaked into the film. Try fewer carriers or a smaller smearing width. If the film atoms closest to the channel are conducting, move dielectric_boundary past them."]}}, "bulk_crystal": {"method": "The dielectric response of the film's bulk crystal in r²SCAN+rVV10, along the film's normal, at 0 K and in a fixed cell", "program": "our DFT code", "known_error": "Against measurements, the electronic value was 5% too high on average (41 crystals). The static one was a median of 5% off (43), but up to 60% too high where a mode is soft, and over three times too high in rutile.", "pressure_at_this_lattice_GPa": -0.8, "static_permittivity": 28.2, "electronic_permittivity": 4.65}, "structure": {"about": "As relaxed above. The first 90 atoms are the film's.", "cell_in_the_plane_A": [[5.672, 0.0], [0.0, 8.083]], "symbols": "O O La O Sc Sc O La O O O O La O Sc Sc O La O O O O La O Sc Sc O La O O O O La O Sc Sc O La O O O O La O Sc Sc O La O O O O La O Sc Sc O La O O O O La O Sc Sc O La O O O O La O Sc Sc O La O O O O La O Sc Sc O La O O Ta Ta Ta Ta Ta Ta Ta Ta Ta Ta Ta Ta Ta Ta Ta Ta Ta Ta Ta Ta Ta Ta Ta Ta Ta Ta Ta Ta Ta Ta", "positions_A": "3.63 3.87 42.03; 3.63 0.06 42.03; 2.85 6.01 41.30; 0.40 1.97 41.40; 5.41 0.04 41.10; 5.41 3.89 41.10; 5.20 6.01 41.03; 2.71 1.97 40.99; 1.53 4.37 40.00; 1.53 7.65 40.00; 4.46 3.59 39.38; 4.46 0.34 39.38; 0.00 6.01 38.56; 2.19 1.97 38.45; 2.72 -0.04 38.29; 2.72 3.97 38.29; 3.27 6.01 38.22; 5.53 1.97 37.98; 1.07 4.41 37.09; 1.07 7.61 37.09; 3.89 3.59 36.56; 3.89 0.34 36.56; 2.67 6.01 35.66; 0.44 1.97 35.56; -0.10 -0.07 35.38; -0.10 4.00 35.38; 5.01 6.01 35.20; 2.80 1.97 35.14; 1.58 4.42 34.21; 1.58 7.60 34.21; 4.42 3.57 33.68; 4.42 0.36 33.68; -0.04 6.01 32.74; 2.19 1.96 32.69; 2.74 -0.06 32.50; 2.74 3.99 32.50; 3.29 6.01 32.31; 5.51 1.97 32.25; 1.06 4.40 31.32; 1.06 7.61 31.32; 3.90 3.57 30.80; 3.90 0.36 30.80; 2.68 6.01 29.87; 0.45 1.96 29.79; -0.10 -0.06 29.62; -0.10 3.99 29.62; 5.02 6.01 29.44; 2.80 1.97 29.37; 1.58 4.41 28.44; 1.57 7.60 28.43; 4.41 3.57 27.91; 4.41 0.36 27.91; -0.04 6.01 26.98; 2.18 1.96 26.92; 2.74 -0.06 26.73; 2.73 3.99 26.73; 3.29 6.01 26.53; 5.51 1.97 26.49; 1.05 4.40 25.57; 1.07 7.61 25.54; 3.89 3.55 25.03; 3.90 0.38 25.03; 2.68 6.00 24.07; 0.45 1.96 24.00; -0.11 -0.06 23.85; -0.11 3.99 23.87; 5.02 6.01 23.69; 2.80 1.97 23.59; 1.57 4.37 22.69; 1.54 7.62 22.63; 4.38 3.58 22.18; 4.39 0.36 22.17; -0.04 6.01 21.20; 2.26 1.95 21.03; 2.76 7.97 20.96; 2.72 4.02 20.97; 3.29 5.99 20.90; 5.54 2.01 20.82; 1.00 4.41 19.86; 1.17 7.53 19.65; 3.87 3.75 19.24; 3.96 0.13 19.25; 2.70 5.95 18.27; 0.31 1.93 18.53; 5.58 -0.04 18.06; 5.55 3.94 18.01; 5.20 6.03 17.65; 2.66 1.94 18.16; 1.76 3.98 17.32; 1.71 7.99 16.64; 5.33 6.35 6.00; 4.38 7.70 8.21; 5.32 6.37 10.57; 4.39 7.69 12.95; 5.08 6.17 15.53; 0.61 0.97 6.00; 5.33 2.31 8.21; 0.62 0.97 10.56; 5.37 2.31 12.84; 0.62 1.04 15.16; 1.55 3.66 6.00; 0.60 5.01 8.21; 1.55 3.66 10.55; 0.58 5.03 12.90; 1.60 3.77 15.34; 2.50 6.35 6.00; 1.55 7.70 8.21; 2.49 6.34 10.57; 1.55 7.72 12.87; 2.37 6.48 15.09; 3.44 0.97 6.00; 2.49 2.31 8.21; 3.46 0.96 10.54; 2.53 2.30 12.88; 3.52 0.93 15.19; 4.39 3.66 6.00; 3.44 5.01 8.21; 4.39 3.67 10.56; 3.42 5.01 12.88; 4.44 3.52 15.04"}, "run_times": ["structure search with the learned potential PET-MAD and D3 (120 atoms): 320 s on 16 vCPUs (AMD EPYC).", "r²SCAN+rVV10 relaxation of the stack in our DFT code (120 atoms): 1,098 s on 16 vCPUs (AMD EPYC).", "r²SCAN+rVV10 gating of the stack with frozen ions in our DFT code (120 atoms): 600 s on 32 vCPUs (AMD EPYC).", "r²SCAN+rVV10 gating of the stack with relaxed ions in our DFT code (120 atoms): 2,842 s on 60 vCPUs (Intel Xeon).", "r²SCAN+rVV10 dielectric response of the bulk crystal in our DFT code (20 atoms): 153 s on 16 vCPUs (AMD EPYC)."]}